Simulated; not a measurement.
{"material": "amorphous Ta₅₄Al₂₉Bi₉Ti₈ oxide", "family": "optical oxide films and glasses", "design": {"base": "Ta", "second": "Al", "second_percent": 29, "third": "Ti", "third_percent": 8, "fourth": "Bi", "fourth_percent": 9}, "nominal_atomic_percent": {"Al": 9.42, "Bi": 2.92, "O": 67.53, "Ta": 17.53, "Ti": 2.6}, "method": "One cell of this glass, which learned potentials quenched from the melt and DFT then relaxed. One cell's values scatter about the glass's. Springs kept the hot anions from pairing. So fast a quench leaves more disorder than a real glass has, and the composition may really crystallise or unmix. VASP then calculated the cells in r²SCAN+rVV10 at one k-point, without spin. A cell counts as relaxed if no force is over 0.15 eV/Å. A learned potential proposes how the ions follow a strain or a field, and directions in which it slides are pinned. That can leave one cell's modulus a fifth too high. The moduli are Voigt's averages, an upper bound. Neighbours are counted within 1.32 times the cation's usual distance to its three nearest anions, and their means are over the cations. The mean bond length averages each kind of bond's median. The formation energy is from the elements' crystals and molecules, whose runs had their own cutoff and k-meshes, with no correction. The electrons' responses are plain r²SCAN's. The spectrum is of independent electrons on a finer mesh, with the empty bands raised by HSE06's shift. Tauc's line is fitted where α is 30,000 to 200,000 per cm, and no gap is given where it ends well below the cells' lowest transitions. The index is at 633 nm, from ε∞ in a finite field, with that spectrum's dispersion.", "check_against_measurements": {"summary": "Against measurements on dense films and bulk glasses of oxides and oxynitrides, this method's mean error, and its root-mean-square error in a change, were: density 1% low and 5% (45 cases); Young's modulus 18% low and 21% (29 cases); index 1% high and 3% (34 cases); dielectric constant κ 3% low and 37% (76 cases); Tauc gap 13% low and 23% (31 cases, and 1 with no value). Over amorphous materials of all sorts, they were 1% high and 2% for 50 bond lengths, and 1% high and 13% for 53 coordination numbers. No formation energy or thermal conductivity was compared.", "properties": {"density": {"bar": "met", "least_change_taken_as_resolved": "12%"}, "Young's modulus": {"bar": "missed, with an error in a change of 21% (23% among films), against a bar of 11% and 64% for predicting no change", "least_change_taken_as_resolved": "26%"}, "refractive index": {"bar": "missed, with an error in a change of 4.1% among films, against a bar of 3.5% and 19% for predicting no change", "least_change_taken_as_resolved": "7%"}, "dielectric constant κ": {"bar": "missed, with an error in a change of 37% (45% among films), against a bar of 15% and 90% for predicting no change", "least_change_taken_as_resolved": "57%"}, "Tauc gap": {"bar": "missed, with an error in a change of 23%, against a bar of 9% and 39% for predicting no change", "least_change_taken_as_resolved": "26%"}, "mean bond length": {"bar": "missed, with an error in a change of 2.7% among films, against a bar of 2% and 22% for predicting no change", "least_change_taken_as_resolved": "4%"}, "mean coordination number": {"bar": "missed, with an error in a change of 13% (15% among films), against a bar of 10% and 69% for predicting no change", "least_change_taken_as_resolved": "17%"}}}, "atoms_in_the_cell": {"Al": 9, "Bi": 3, "O": 69, "Ta": 18, "Ti": 3}, "density_g_per_cm3": 6.471, "youngs_modulus_gpa": 80.129, "mean_coordination": 5.152, "mean_bond_length_angstrom": 1.95, "formation_energy_ev_per_atom": -2.949, "static_dielectric_constant": 16.952, "refractive_index": 2.038, "tauc_gap_ev": 4.515, "bulk_modulus_gpa": 56.141, "shear_modulus_gpa": 31.744, "electronic_dielectric_constant": 3.992, "hse06_gap_between_levels_at_gamma_ev": 4.089, "failures": [], "structure_from_the_learned_potential": {"cubic_cell_side_angstrom": 11.275, "positions_angstrom": {"Al": [[9.702, 2.256, 9.472], [6.927, 2.923, 3.212], [1.476, 9.669, 3.055], [2.645, 6.945, 10.389], [5.661, 10.319, 5.494], [9.861, 8.793, 3.759], [1.914, 7.885, 6.679], [4.622, 1.43, 7.121], [5.682, 8.3, 10.346]], "Bi": [[9.636, 2.927, 1.457], [0.819, 2.938, 6.763], [6.494, 5.188, 0.547]], "O": [[4.029, 5.026, 5.168], [6.014, 1.494, 2.989], [9.055, 6.226, 6.283], [10.108, 7.108, 8.988], [4.085, 2.866, 10.129], [10.835, 4.471, 2.128], [3.258, 7.968, 7.812], [6.044, 6.849, 9.382], [9.009, 10.514, 3.396], [3.053, 5.416, 9.757], [2.507, 8.32, 3.031], [4.568, 3.728, 1.613], [1.177, 1.537, 4.975], [8.446, 2.184, 3.865], [2.977, 2.986, 3.635], [0.103, 5.648, 11.056], [1.866, 5.326, 3.241], [10.192, 0.291, 5.686], [10.589, 9.398, 7.879], [11.038, 1.322, 10.124], [1.874, 9.643, 6.401], [0.231, 7.216, 6.566], [9.778, 11.162, 0.851], [7.088, 10.776, 1.512], [4.548, 6.356, 2.516], [0.112, 9.712, 4.171], [10.884, 7.175, 3.821], [8.98, 8.342, 2.264], [8.138, 1.515, 9.926], [9.789, 8.944, 10.91], [7.191, 11.173, 5.66], [5.391, 9.275, 8.901], [5.41, 8.809, 6.37], [3.069, 1.969, 7.735], [5.354, 1.206, 0.279], [1.014, 10.003, 1.419], [8.764, 4.948, 8.567], [9.686, 3.639, 10.619], [4.542, 9.475, 1.498], [4.116, 7.764, 10.986], [4.437, 11.083, 6.51], [4.81, 4.153, 7.737], [1.445, 2.923, 9.103], [8.427, 6.041, 0.086], [7.592, 3.795, 6.094], [0.776, 10.461, 10.064], [2.056, 3.668, 0.854], [6.595, 3.797, 10.303], [9.978, 2.848, 7.767], [3.082, 10.875, 8.854], [0.799, 0.536, 7.454], [1.353, 7.818, 9.668], [5.88, 4.167, 3.902], [7.631, 3.76, 1.78], [2.229, 6.947, 5.246], [5.238, 2.421, 5.845], [6.243, 6.072, 6.568], [2.101, 4.671, 7.165], [7.078, 8.667, 0.043], [2.164, 1.123, 11.07], [2.222, 10.956, 4.0], [2.225, 6.716, 0.866], [3.522, 0.974, 2.034], [10.886, 4.56, 5.645], [9.208, 8.762, 5.386], [5.315, 10.324, 3.809], [0.689, 1.401, 2.052], [5.766, 1.405, 8.445], [7.921, 8.217, 7.755]], "Ta": [[8.469, 9.543, 0.975], [3.102, 3.998, 8.588], [3.537, 2.407, 0.566], [1.727, 0.943, 9.098], [0.809, 11.003, 5.605], [5.608, 4.254, 5.997], [0.308, 0.218, 0.514], [3.913, 4.607, 3.356], [9.15, 4.439, 6.812], [6.208, 7.573, 7.635], [8.641, 0.461, 4.669], [9.708, 5.603, 10.16], [6.329, 1.97, 10.08], [3.67, 7.81, 1.725], [0.712, 6.058, 4.724], [5.376, 11.209, 2.182], [9.665, 7.92, 6.939], [11.104, 8.85, 9.597]], "Ti": [[2.09, 1.424, 3.275], [3.955, 9.674, 7.802], [1.069, 5.109, 1.305]]}}, "structure_relaxed_by_dft": {"cubic_cell_side_angstrom": 11.131, "positions_angstrom": {"Al": [[9.643, 2.131, 9.346], [6.879, 3.012, 3.093], [1.448, 9.399, 3.241], [2.452, 6.913, 10.183], [5.708, 10.254, 5.425], [9.676, 8.759, 3.719], [1.895, 7.514, 6.981], [4.512, 1.429, 7.036], [5.463, 8.293, 10.209]], "Bi": [[9.505, 2.846, 1.462], [0.868, 2.964, 6.743], [6.38, 5.272, 0.328]], "O": [[3.871, 4.941, 5.072], [6.119, 1.479, 3.02], [8.806, 6.058, 6.036], [9.986, 6.995, 8.756], [4.008, 2.753, 10.038], [10.65, 4.522, 2.009], [3.643, 7.62, 7.603], [5.807, 6.729, 9.38], [8.986, 10.509, 3.413], [3.166, 5.377, 9.89], [2.61, 8.168, 3.151], [4.587, 3.668, 1.609], [1.351, 1.444, 5.119], [8.498, 2.374, 3.73], [2.86, 2.972, 3.499], [0.243, 5.639, 10.721], [1.863, 5.371, 3.148], [10.142, 0.438, 5.643], [10.29, 9.354, 7.639], [10.969, 1.186, 10.022], [1.924, 9.37, 6.655], [0.078, 7.113, 6.423], [9.704, 10.95, 0.83], [7.092, 10.691, 1.356], [4.469, 6.278, 2.262], [0.092, 9.54, 4.37], [10.768, 7.203, 3.668], [8.852, 8.295, 2.205], [8.071, 1.437, 9.823], [9.632, 8.813, 10.563], [7.16, 0.078, 5.65], [5.302, 9.243, 8.752], [5.443, 8.748, 6.234], [2.987, 2.014, 7.674], [5.302, 1.208, 0.322], [1.006, 9.715, 1.592], [8.645, 4.866, 8.377], [9.646, 3.557, 10.425], [4.539, 9.417, 1.412], [3.822, 7.898, 10.734], [4.356, 10.959, 6.36], [4.701, 4.102, 7.643], [1.411, 2.952, 9.101], [8.4, 6.002, 0.034], [7.422, 3.564, 6.016], [0.87, 10.114, 10.045], [2.044, 3.666, 0.877], [6.525, 3.762, 10.023], [9.871, 2.747, 7.647], [3.134, 10.789, 8.752], [0.777, 0.515, 7.523], [1.429, 7.618, 8.904], [5.819, 4.214, 3.829], [7.54, 3.745, 1.609], [2.174, 6.841, 5.348], [4.987, 2.365, 5.674], [6.104, 5.94, 6.438], [1.982, 4.878, 7.361], [6.891, 8.456, 0.052], [2.156, 1.028, 11.05], [2.242, 10.682, 4.147], [1.991, 6.871, 0.811], [3.558, 0.908, 2.114], [10.74, 4.476, 5.514], [8.832, 8.609, 5.243], [5.422, 10.14, 3.742], [0.725, 1.263, 2.168], [5.714, 1.378, 8.289], [7.624, 7.943, 7.691]], "Ta": [[8.357, 9.366, 0.819], [3.082, 4.035, 8.625], [3.516, 2.362, 0.675], [1.78, 0.985, 9.086], [0.854, 10.779, 5.738], [5.48, 4.158, 5.853], [0.396, 0.056, 0.595], [3.783, 4.627, 3.24], [8.991, 4.294, 6.641], [5.792, 7.374, 7.548], [8.594, 0.644, 4.629], [9.641, 5.477, 9.957], [6.264, 1.934, 9.935], [3.564, 7.803, 1.642], [0.633, 6.087, 4.72], [5.416, 11.083, 2.154], [9.274, 7.752, 6.794], [10.945, 8.717, 9.243]], "Ti": [[2.118, 1.316, 3.371], [3.869, 9.578, 7.595], [1.041, 5.124, 1.266]]}}, "run_times": ["melt and quench on the learned potential PET-MAD-S 1.6 (with VASP's single points, to correct its pressure), 6 runs (98 to 102 atoms): 7,215 to 7,992 s each on 4 vCPUs (AMD EPYC).", "r²SCAN+rVV10 relaxation in VASP, 6 runs (98 to 102 atoms): 870 to 3,631 s each on 16 vCPUs (AMD EPYC).", "r²SCAN response to a field in VASP, 4 runs (98 to 102 atoms): 1,908 to 2,592 s each on 16 vCPUs (AMD EPYC).", "r²SCAN response to a field in VASP (again, by damped steps, as the Born charges had missed their sum rule) (102 atoms): 2,364 s on 16 vCPUs (AMD EPYC).", "r²SCAN+rVV10 force constants in VASP, 4 runs (98 to 102 atoms): 635 to 1,061 s each on 16 vCPUs (AMD EPYC, Intel Xeon).", "r²SCAN+rVV10 elastic constants in VASP, with no result: 955 s on 16 vCPUs (Intel Xeon).", "HSE06 levels in VASP, 4 runs (98 to 102 atoms): 212 to 256 s each on 16 vCPUs (AMD EPYC, Intel Xeon).", "r²SCAN optical spectrum in VASP, 4 runs (98 to 102 atoms): 426 to 826 s each on 16 vCPUs (AMD EPYC, Intel Xeon).", "r²SCAN+rVV10 elastic constants in VASP, 5 runs (98 to 102 atoms): 1,066 to 1,415 s each on 16 vCPUs (AMD EPYC)."]}